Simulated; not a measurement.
{"formula": "CuRh5S8", "space_group": "F-43m", "property": "orbital make-up of the electronic states", "method": {"name": "r²SCAN, with Löwdin's projections of the states", "program": "our DFT code", "known_error": "In our tests on 61 crystals, our DFT code and VASP agreed within 0.05 eV on a centre and 1 point on a share nine times in ten, but another choice of orbitals often changes a share by 10 to 60% of itself, and typically moves a centre by 0.1 eV, or by 0.3 for an early metal's d and 0.7 for a metal's p."}, "notes": ["Our DFT code projects the states on free atoms' orbitals, made orthogonal by Löwdin's method, and our own script averages over energy, so counts and shares are approximate.", "A shell's centre is the mean energy of the middle 80% of its filled states, over all its element's atoms, and its marks are the means around their 10% and 90% points. Its count includes its share of the bonds, so a formally empty shell has one too.", "Energies are from the Fermi level, and states are counted down to −12 eV, or −17 for S 3p. A shell may have gaps between its marks, so its centre is a mean and needn't be a level. Weight in a distant band can pull a mark far out, and the centre too.", "Densities of states are of both spins, and are converged to about 5%, except beside narrow peaks and in dips. Those at the Fermi level are averaged over about 0.1 eV, so beside a steep edge they take in its tail.", "The rest of the states lies in shells that aren't named, such as most elements' outer s, or in no orbital, as between the atoms. Most metals' empty p shells aren't projected on, so their neighbours' counts and shares take in part of that weight.", "The remaining notes are on the crystal's structure and ground state.", "r²SCAN can give a metal moments that are too large, or that the real one lacks, and can choose the wrong order."], "caution": "The crystal's structure or ground state is in some doubt; see the notes after the results.", "values": {"filled_shells": {"Cu 3d": {"electrons_per_atom": 9.6, "centre_eV": -2.67, "lower_mark_eV": -4.5, "upper_mark_eV": -1.4}, "Rh 4d": {"electrons_per_atom": 7.8, "centre_eV": -3.01, "lower_mark_eV": -5.8, "upper_mark_eV": -1.0}, "S 3p": {"electrons_per_atom": 4.4, "centre_eV": -4.35, "lower_mark_eV": -6.4, "upper_mark_eV": -1.1}}, "states_at_the_fermi_level_per_eV_per_atom": 0.44, "mean_states_per_eV_per_atom_in_ranges_from_the_fermi_level": {"−1.5 to 0 eV": 0.65, "−0.3 to 0 eV": 0.43, "0 to 0.3 eV": 0.54, "0 to 1.5 eV": 0.27}, "shares_at_the_fermi_level_percent": {"S 3p": 47, "Rh 4d": 44, "Cu 3d": 3, "the rest": 6}, "states_at_the_fermi_level_per_eV_per_atom_of_its_element": {"Cu 3d": 0.2, "Rh 4d": 0.54, "S 3p": 0.36}}, "structure": {"cell": {"a": 9.829}, "sites": [["Cu", "4a", 0, 0, 0], ["Rh", "4c", 0.25, 0.25, 0.25], ["Rh", "16e", 0.626, 0.626, 0.626], ["S", "16e", 0.3846, 0.3846, 0.3846], ["S", "16e", 0.866, 0.866, 0.866]], "relaxed_in": "r²SCAN", "starting_structure": "a calculated one from the Alexandria database"}, "ground_state": {"method": "r²SCAN", "program": "our DFT code", "energy_above_hull_meV_per_atom": 40, "magnetic_order": "antiferromagnetic", "kind_of_order_is_decided_in_this_method": false}, "notes_on_the_results": {"notes": ["Within 1.5 eV of the Fermi level the density of states, per eV and atom and averaged over about 0.1 eV, is highest (1.20) at the lower end of that range. Unaveraged, it is under 0.002, as in a gap or a very light band, from about +0.53 to +0.93 eV.", "The remaining notes are on the crystal's structure and ground state.", "The magnetic order is undecided, since the lowest states are too close to rank with confidence.", "The Rh ions lie on a symmetry axis and, by a rough count from the net moment, may have their d level partly filled. Uniform strains that split it led to no clearly lower state, but no run started from a Jahn–Teller distortion that alternates from ion to ion. So r²SCAN could have missed a gap that needs such a distortion, or an order of the orbitals or charges.", "The ground state leaves out spin–orbit coupling, which is strong on Rh, and can change or remove the moments, and with them the order and any gap."]}, "run_times": {"this_property": ["Our DFT code, r²SCAN single point with density of states (28 atoms, 100 k-points, 700-point k-mesh for the density of states, spin-polarised): 2.1 min on 16 vCPUs (AMD EPYC)."]}}